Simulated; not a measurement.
{"formula": "Ag2PdF7", "space_group": "C2/c", "property": "Bader charges", "method": {"name": "r²SCAN, with Bader's analysis of the density", "program": "our DFT code", "known_error": "In our tests on over 100 crystals, our DFT code's and VASP's mean charges of an element differed by 0.01 e in the median, and by about 0.3 e at most, in perchlorates, where our DFT code's match a calculation with all the electrons."}, "notes": ["A Bader charge is not an oxidation state: in a salt it's usually smaller, and in an alloy it also counts how the atoms share the space.", "Our own script averages the atoms' charges, and gives any maximum of the density on a bond between two like atoms of a non-metal or metalloid to those atoms.", "The remaining notes are on the crystal's structure and ground state.", "r²SCAN can choose the wrong magnetic order, or give one to a crystal that really has none."], "caution": "The crystal's structure or ground state is in some doubt; see the notes after the results.", "structure": {"cell": {"a": 10.653, "b": 7.364, "c": 9.166, "beta": 121.81}, "sites": [["Ag", "8f", 0.1642, 0.1305, 0.2032], ["Pd", "4e", 0, 0.6798, 0.25], ["F", "4e", 0, 0.1836, 0.25], ["F", "8f", 0.0294, 0.3152, 0.9753], ["F", "8f", 0.1562, 0.1454, 0.8159], ["F", "8f", 0.1572, 0.4945, 0.8162]], "relaxed_in": "r²SCAN", "starting_structure": "a calculated one from the Alexandria database"}, "values": {"mean_charges_e": {"Ag": 1.1, "Pd": 1.86, "F": -0.58}, "mean_basin_volumes_Å3": {"Ag": 19.9, "Pd": 10.7, "F": 14.1}}, "ground_state": {"method": "r²SCAN", "program": "our DFT code", "energy_above_hull_meV_per_atom": 63, "magnetic_order": "ferromagnetic", "kind_of_order_is_decided_in_this_method": false}, "notes_on_the_results": {"notes": ["The basins leave out 2% of the cell, where the density is under 0.001 electrons per bohr³.", "The remaining notes are on the crystal's structure and ground state.", "The magnetic order is undecided, since the lowest states are too close to rank with confidence.", "Where a spin is spread over several atoms, as here, the gap in r²SCAN was typically about half of HSE06's in our tests."]}, "run_times": {"this_property": ["Our DFT code, r²SCAN single point with Bader charges (20 atoms, 128 k-points, spin-polarised): 38 s on 16 vCPUs (AMD EPYC)."]}}